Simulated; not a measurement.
{"series": "Dopants on 2.08% of the Ga sites of GaN (9.2×10²⁰ cm⁻³)", "what_changes": "the dopant", "about": "These values are gathered from the members' own records, and the series may have further members that aren't given here. A pair of members is compared in the methods that have both. The methods disagree on it if two put it in opposite orders, each by more than any stated margin, and it's otherwise too close to tell if one is within that margin. Signs are counted likewise. A percentage is null where the mean size is within the margin. Agreement between methods doesn't show that they're right.", "quantities": [{"quantity": "free electrons for each dopant, with holes negative", "methods_and_checks": ["Plane-wave PAW calculations in VASP 6.6.1 (our patched build) of ordered supercells with the undoped lattice, on r²SCAN's structures (with rVV10 in a layered host), with no spin–orbit coupling. Our own script unfolds their bands onto the host's."], "agreement": {"margin": 0.15, "all methods": {"on_each_pair's_order": {"agree": 12, "disagree": 0, "too_close_to_tell": 9}}, "TASK against r²SCAN": {"on_each_pair's_order": {"agree": 12, "disagree": 0, "too_close_to_tell": 9}, "mean_difference": 0.0, "mean_absolute_difference_as_percent_of_the_mean_size": 0.0}, "LAK against r²SCAN": {"on_each_pair's_order": {"agree": 12, "disagree": 0, "too_close_to_tell": 9}, "mean_difference": 0.0, "mean_absolute_difference_as_percent_of_the_mean_size": 0.0}, "HSE06 against r²SCAN": {"on_each_pair's_order": {"agree": 9, "disagree": 0, "too_close_to_tell": 6}, "mean_difference": 0.0, "mean_absolute_difference_as_percent_of_the_mean_size": 0.0}}}, {"quantity": "the change in the gap between the host's band edges, at the undoped lattice, in eV", "methods_and_checks": ["Plane-wave PAW calculations in VASP 6.6.1 (our patched build) of ordered supercells with the undoped lattice, on r²SCAN's structures (with rVV10 in a layered host), with no spin–orbit coupling. Our own script unfolds their bands onto the host's. None of these functionals has the carriers' dynamical screening, which narrows a real doped crystal's gap, and only the hybrid has part of their exchange. The gap's narrowing by carriers missed our check: for Si in β-Ga₂O₃ and Zn in GaAs, HSE06 gave only about 12% of that inferred from measurements, and the meta-GGAs about 5%. For 11 isovalent dopants in tetrahedral hosts and In₂O₃, HSE06's change of gap, with the lattice free, always had the measured sign, and a median error of 0.02 eV, or 18% (15 to 34% in the meta-GGAs). It missed our check on the differences between one host's dopants. The array's shape matters. For 147 dopants in two shapes of cell, scaled to one concentration, r²SCAN's change of gap differed by a median of 0.012 eV (28% of it), and for one in ten by over 0.04 eV, or more than its own size. The edges are the host's own, at Γ and at Γ, and each is the mean of any states that the dopant splits, at one k-point of the cell. Its own states, a split-off one or another valley may lie further into the gap."], "agreement": {"margin": 0.01, "all methods": {"on_each_pair's_order": {"agree": 19, "disagree": 1, "too_close_to_tell": 1}}, "TASK against r²SCAN": {"on_each_pair's_order": {"agree": 20, "disagree": 0, "too_close_to_tell": 1}, "mean_difference": -0.00914, "mean_absolute_difference_as_percent_of_the_mean_size": 23.8}, "LAK against r²SCAN": {"on_each_pair's_order": {"agree": 19, "disagree": 0, "too_close_to_tell": 2}, "mean_difference": -0.00429, "mean_absolute_difference_as_percent_of_the_mean_size": 9.4}, "HSE06 against r²SCAN": {"on_each_pair's_order": {"agree": 14, "disagree": 0, "too_close_to_tell": 1}, "mean_difference": -0.0687, "mean_absolute_difference_as_percent_of_the_mean_size": 173.1}}}, {"quantity": "the change in the gap once the lattice is free, in eV", "methods_and_checks": ["Plane-wave PAW calculations in VASP 6.6.1 (our patched build) of ordered supercells with the undoped lattice, on r²SCAN's structures (with rVV10 in a layered host), with no spin–orbit coupling. Our own script unfolds their bands onto the host's. None of these functionals has the carriers' dynamical screening, which narrows a real doped crystal's gap, and only the hybrid has part of their exchange. The gap's narrowing by carriers missed our check: for Si in β-Ga₂O₃ and Zn in GaAs, HSE06 gave only about 12% of that inferred from measurements, and the meta-GGAs about 5%. For 11 isovalent dopants in tetrahedral hosts and In₂O₃, HSE06's change of gap, with the lattice free, always had the measured sign, and a median error of 0.02 eV, or 18% (15 to 34% in the meta-GGAs). It missed our check on the differences between one host's dopants. The array's shape matters. For 147 dopants in two shapes of cell, scaled to one concentration, r²SCAN's change of gap differed by a median of 0.012 eV (28% of it), and for one in ten by over 0.04 eV, or more than its own size. The edges are the host's own, at Γ and at Γ, and each is the mean of any states that the dopant splits, at one k-point of the cell. Its own states, a split-off one or another valley may lie further into the gap. To that is added the undoped host's change of gap, in r²SCAN, under the strain that would free the doped cell."], "agreement": {"margin": 0.01, "all methods": {"on_each_pair's_order": {"agree": 20, "disagree": 0, "too_close_to_tell": 1}}, "TASK against r²SCAN": {"on_each_pair's_order": {"agree": 21, "disagree": 0}, "mean_difference": -0.00943, "mean_absolute_difference_as_percent_of_the_mean_size": 15.0}, "LAK against r²SCAN": {"on_each_pair's_order": {"agree": 20, "disagree": 0, "too_close_to_tell": 1}, "mean_difference": -0.00429, "mean_absolute_difference_as_percent_of_the_mean_size": 5.8}, "HSE06 against r²SCAN": {"on_each_pair's_order": {"agree": 15, "disagree": 0}, "mean_difference": -0.0688, "mean_absolute_difference_as_percent_of_the_mean_size": 107.0}}}, {"quantity": "the Fermi level's depth into the valence band, in eV", "methods_and_checks": ["Plane-wave PAW calculations in VASP 6.6.1 (our patched build) of ordered supercells with the undoped lattice, on r²SCAN's structures (with rVV10 in a layered host), with no spin–orbit coupling. Our own script unfolds their bands onto the host's. The rise of the absorption edge, or of the Fermi level over the valence edge, missed our check: for 10 donors in oxides and GaN, HSE06's was always above the measured one, by a median of 0.24 eV, or 82%, and the meta-GGAs' by 0.23 to 0.29 eV. It had the right order in 39 of the 41 pairs of one lab's samples that differ by over 0.05 eV. Between two shapes of cell, for 120 donors and acceptors in r²SCAN, the dopant's effect on the Fermi level differed by a median of 0.006 eV (2% of its depth), and for one in ten by over 0.04 eV (9%). Its effect on the mass differed by under 4% of the mass for nine in ten."], "agreement": {"margin": 0.03, "all methods": {"on_each_pair's_order": {"agree": 2, "disagree": 0, "too_close_to_tell": 4}}, "TASK against r²SCAN": {"on_each_pair's_order": {"agree": 2, "disagree": 0, "too_close_to_tell": 4}, "mean_difference": 0.00075, "mean_absolute_difference_as_percent_of_the_mean_size": 2.1}, "LAK against r²SCAN": {"on_each_pair's_order": {"agree": 2, "disagree": 0, "too_close_to_tell": 4}, "mean_difference": -0.00325, "mean_absolute_difference_as_percent_of_the_mean_size": 3.0}, "HSE06 against r²SCAN": {"on_each_pair's_order": {"agree": 0, "disagree": 0, "too_close_to_tell": 3}, "mean_difference": 0.0153, "mean_absolute_difference_as_percent_of_the_mean_size": 13.0}}}, {"quantity": "the holes' optical mass, in free electron masses", "methods_and_checks": ["Plane-wave PAW calculations in VASP 6.6.1 (our patched build) of ordered supercells with the undoped lattice, on r²SCAN's structures (with rVV10 in a layered host), with no spin–orbit coupling. Our own script unfolds their bands onto the host's. The masses missed our check against measured plasma energies: for 10 pairs of host and dopant, HSE06's median error was 32%, and the meta-GGAs' 19 to 34%. In HSE06, Mo in In₂O₃ got no mass, and counts as a miss. P in Ge was within 1%, Sn in In₂O₃ about 10% too light, C in GaAs 45% too heavy, and Nb in SrTiO₃ 65% too light. Two labs' masses for Al in ZnO themselves differ by a factor of 1.8. Between two shapes of cell, for 120 donors and acceptors in r²SCAN, the dopant's effect on the Fermi level differed by a median of 0.006 eV (2% of its depth), and for one in ten by over 0.04 eV (9%). Its effect on the mass differed by under 4% of the mass for nine in ten."], "agreement": {"margin": 0.2, "all methods": {"on_each_pair's_order": {"agree": 3, "disagree": 0, "too_close_to_tell": 3}}, "TASK against r²SCAN": {"on_each_pair's_order": {"agree": 3, "disagree": 0, "too_close_to_tell": 3}, "mean_difference": -0.0475, "mean_absolute_difference_as_percent_of_the_mean_size": 2.8}, "LAK against r²SCAN": {"on_each_pair's_order": {"agree": 3, "disagree": 0, "too_close_to_tell": 3}, "mean_difference": 0.035, "mean_absolute_difference_as_percent_of_the_mean_size": 2.1}, "HSE06 against r²SCAN": {"on_each_pair's_order": {"agree": 0, "disagree": 0, "too_close_to_tell": 3}, "mean_difference": -0.19, "mean_absolute_difference_as_percent_of_the_mean_size": 12.2}}}, {"quantity": "the holes' optical mass over that of the undoped host's rigid bands with as many, less one, in %", "methods_and_checks": ["Plane-wave PAW calculations in VASP 6.6.1 (our patched build) of ordered supercells with the undoped lattice, on r²SCAN's structures (with rVV10 in a layered host), with no spin–orbit coupling. Our own script unfolds their bands onto the host's. Between two shapes of cell, for 120 donors and acceptors in r²SCAN, the dopant's effect on the Fermi level differed by a median of 0.006 eV (2% of its depth), and for one in ten by over 0.04 eV (9%). Its effect on the mass differed by under 4% of the mass for nine in ten."], "agreement": {"margin": 8.0, "all methods": {"on_each_pair's_order": {"agree": 3, "disagree": 0, "too_close_to_tell": 3}}, "TASK against r²SCAN": {"on_each_pair's_order": {"agree": 4, "disagree": 0, "too_close_to_tell": 2}, "mean_difference": 0.0, "mean_absolute_difference_as_percent_of_the_mean_size": 3.4}, "LAK against r²SCAN": {"on_each_pair's_order": {"agree": 4, "disagree": 0, "too_close_to_tell": 2}, "mean_difference": 1.25, "mean_absolute_difference_as_percent_of_the_mean_size": 8.5}, "HSE06 against r²SCAN": {"on_each_pair's_order": {"agree": 0, "disagree": 0, "too_close_to_tell": 3}, "mean_difference": -7.33, "mean_absolute_difference_as_percent_of_the_mean_size": null}}}, {"quantity": "the rise of the vertical absorption edge with holes, at the undoped lattice, in eV", "methods_and_checks": ["Plane-wave PAW calculations in VASP 6.6.1 (our patched build) of ordered supercells with the undoped lattice, on r²SCAN's structures (with rVV10 in a layered host), with no spin–orbit coupling. Our own script unfolds their bands onto the host's. None of these functionals has the carriers' dynamical screening, which narrows a real doped crystal's gap, and only the hybrid has part of their exchange. The rise of the absorption edge, or of the Fermi level over the valence edge, missed our check: for 10 donors in oxides and GaN, HSE06's was always above the measured one, by a median of 0.24 eV, or 82%, and the meta-GGAs' by 0.23 to 0.29 eV. It had the right order in 39 of the 41 pairs of one lab's samples that differ by over 0.05 eV."], "agreement": {"margin": 0.03, "all methods": {"on_each_pair's_order": {"agree": 5, "disagree": 0, "too_close_to_tell": 1}}, "TASK against r²SCAN": {"on_each_pair's_order": {"agree": 5, "disagree": 0, "too_close_to_tell": 1}, "mean_difference": -0.00325, "mean_absolute_difference_as_percent_of_the_mean_size": 7.1}, "LAK against r²SCAN": {"on_each_pair's_order": {"agree": 5, "disagree": 0, "too_close_to_tell": 1}, "mean_difference": -0.0132, "mean_absolute_difference_as_percent_of_the_mean_size": 8.8}, "HSE06 against r²SCAN": {"on_each_pair's_order": {"agree": 2, "disagree": 0, "too_close_to_tell": 1}, "mean_difference": -0.0313, "mean_absolute_difference_as_percent_of_the_mean_size": 16.0}}}, {"quantity": "the lattice's mean linear strain over the dopants' density, in Å³", "methods_and_checks": ["r²SCAN in VASP 6.6.1 (our patched build): the stress of an ordered supercell, relaxed at the undoped lattice, over the host's stiffness. Against measured lattices, for 17 dopants in Si, Ge, diamond, GaAs, GaSb and two oxides, the median error in the strain over the dopants' density was 0.25 Å³, or 9%, with every sign right, which passed our check. In those oxides, Nb's in SrTiO₃ was 1% too large, and Sn's in In₂O₃ 37% too small. It has no layered host."]}, {"quantity": "the scattering potential for holes, in eV Å³", "methods_and_checks": ["Plane-wave PAW calculations in VASP 6.6.1 (our patched build) of ordered supercells with the undoped lattice, on r²SCAN's structures (with rVV10 in a layered host), with no spin–orbit coupling. Our own script unfolds their bands onto the host's. The array folds host states near the valence edge onto each other, and the dopant's self-consistent potential mixes them. The scattering potential is the root-mean-square matrix element between those that first become nearly level, about 0.17 eV from the edge and 0.61 Å⁻¹ apart, times the cell's volume. Where a second band is nearly level at the same wavevector, the mean includes the element with it too, which may be zero by symmetry. In the Born approximation the rate of scattering between them goes as its square. It isn't a mobility, and says nothing of scattering between other states. It's left out where the dopant mixes them strongly with further levels. It hasn't been checked against measurements."], "agreement": {"margin": 10.0, "all methods": {"on_each_pair's_order": {"agree": 2, "disagree": 0, "too_close_to_tell": 1}}, "r²SCAN against HSE06": {"on_each_pair's_order": {"agree": 2, "disagree": 0, "too_close_to_tell": 1}, "mean_difference": -3.33, "mean_absolute_difference_as_percent_of_the_mean_size": 8.1}, "TASK against HSE06": {"on_each_pair's_order": {"agree": 2, "disagree": 0, "too_close_to_tell": 1}, "mean_difference": -1.0, "mean_absolute_difference_as_percent_of_the_mean_size": 2.4}, "LAK against HSE06": {"on_each_pair's_order": {"agree": 2, "disagree": 0, "too_close_to_tell": 1}, "mean_difference": -2.33, "mean_absolute_difference_as_percent_of_the_mean_size": 5.7}}}, {"quantity": "the Fermi level's depth into the conduction band, in eV", "methods_and_checks": ["Plane-wave PAW calculations in VASP 6.6.1 (our patched build) of ordered supercells with the undoped lattice, on r²SCAN's structures (with rVV10 in a layered host), with no spin–orbit coupling. Our own script unfolds their bands onto the host's. The rise of the absorption edge, or of the Fermi level over the valence edge, missed our check: for 10 donors in oxides and GaN, HSE06's was always above the measured one, by a median of 0.24 eV, or 82%, and the meta-GGAs' by 0.23 to 0.29 eV. It had the right order in 39 of the 41 pairs of one lab's samples that differ by over 0.05 eV. Between two shapes of cell, for 120 donors and acceptors in r²SCAN, the dopant's effect on the Fermi level differed by a median of 0.006 eV (2% of its depth), and for one in ten by over 0.04 eV (9%). Its effect on the mass differed by under 4% of the mass for nine in ten."], "agreement": {"margin": 0.03, "all methods": {"on_each_pair's_order": {"agree": 2, "disagree": 0, "too_close_to_tell": 1}}, "r²SCAN against HSE06": {"on_each_pair's_order": {"agree": 2, "disagree": 0, "too_close_to_tell": 1}, "mean_difference": -0.00867, "mean_absolute_difference_as_percent_of_the_mean_size": 0.8}, "TASK against HSE06": {"on_each_pair's_order": {"agree": 2, "disagree": 0, "too_close_to_tell": 1}, "mean_difference": -0.0363, "mean_absolute_difference_as_percent_of_the_mean_size": 3.1}, "LAK against HSE06": {"on_each_pair's_order": {"agree": 2, "disagree": 0, "too_close_to_tell": 1}, "mean_difference": -0.0483, "mean_absolute_difference_as_percent_of_the_mean_size": 4.2}}}, {"quantity": "the electrons' optical mass, in free electron masses", "methods_and_checks": ["Plane-wave PAW calculations in VASP 6.6.1 (our patched build) of ordered supercells with the undoped lattice, on r²SCAN's structures (with rVV10 in a layered host), with no spin–orbit coupling. Our own script unfolds their bands onto the host's. The masses missed our check against measured plasma energies: for 10 pairs of host and dopant, HSE06's median error was 32%, and the meta-GGAs' 19 to 34%. In HSE06, Mo in In₂O₃ got no mass, and counts as a miss. P in Ge was within 1%, Sn in In₂O₃ about 10% too light, C in GaAs 45% too heavy, and Nb in SrTiO₃ 65% too light. Two labs' masses for Al in ZnO themselves differ by a factor of 1.8. Between two shapes of cell, for 120 donors and acceptors in r²SCAN, the dopant's effect on the Fermi level differed by a median of 0.006 eV (2% of its depth), and for one in ten by over 0.04 eV (9%). Its effect on the mass differed by under 4% of the mass for nine in ten."], "agreement": {"margin": 0.03, "all methods": {"on_each_pair's_order": {"agree": 0, "disagree": 0, "too_close_to_tell": 3}}, "r²SCAN against HSE06": {"on_each_pair's_order": {"agree": 0, "disagree": 0, "too_close_to_tell": 3}, "mean_difference": 0.0227, "mean_absolute_difference_as_percent_of_the_mean_size": 5.6}, "TASK against HSE06": {"on_each_pair's_order": {"agree": 0, "disagree": 0, "too_close_to_tell": 3}, "mean_difference": 0.0123, "mean_absolute_difference_as_percent_of_the_mean_size": 3.0}, "LAK against HSE06": {"on_each_pair's_order": {"agree": 0, "disagree": 0, "too_close_to_tell": 3}, "mean_difference": 0.022, "mean_absolute_difference_as_percent_of_the_mean_size": 5.4}}}, {"quantity": "the electrons' optical mass over that of the undoped host's rigid bands with as many, less one, in %", "methods_and_checks": ["Plane-wave PAW calculations in VASP 6.6.1 (our patched build) of ordered supercells with the undoped lattice, on r²SCAN's structures (with rVV10 in a layered host), with no spin–orbit coupling. Our own script unfolds their bands onto the host's. Between two shapes of cell, for 120 donors and acceptors in r²SCAN, the dopant's effect on the Fermi level differed by a median of 0.006 eV (2% of its depth), and for one in ten by over 0.04 eV (9%). Its effect on the mass differed by under 4% of the mass for nine in ten."], "agreement": {"margin": 8.0, "all methods": {"on_each_pair's_order": {"agree": 0, "disagree": 0, "too_close_to_tell": 3}}, "r²SCAN against HSE06": {"on_each_pair's_order": {"agree": 0, "disagree": 0, "too_close_to_tell": 3}, "mean_difference": 2.33, "mean_absolute_difference_as_percent_of_the_mean_size": null}, "TASK against HSE06": {"on_each_pair's_order": {"agree": 0, "disagree": 0, "too_close_to_tell": 3}, "mean_difference": 3.0, "mean_absolute_difference_as_percent_of_the_mean_size": null}, "LAK against HSE06": {"on_each_pair's_order": {"agree": 0, "disagree": 0, "too_close_to_tell": 3}, "mean_difference": 2.0, "mean_absolute_difference_as_percent_of_the_mean_size": null}}}, {"quantity": "the rise of the vertical absorption edge with electrons, at the undoped lattice, in eV", "methods_and_checks": ["Plane-wave PAW calculations in VASP 6.6.1 (our patched build) of ordered supercells with the undoped lattice, on r²SCAN's structures (with rVV10 in a layered host), with no spin–orbit coupling. Our own script unfolds their bands onto the host's. None of these functionals has the carriers' dynamical screening, which narrows a real doped crystal's gap, and only the hybrid has part of their exchange. The rise of the absorption edge, or of the Fermi level over the valence edge, missed our check: for 10 donors in oxides and GaN, HSE06's was always above the measured one, by a median of 0.24 eV, or 82%, and the meta-GGAs' by 0.23 to 0.29 eV. It had the right order in 39 of the 41 pairs of one lab's samples that differ by over 0.05 eV."], "agreement": {"margin": 0.03, "all methods": {"on_each_pair's_order": {"agree": 3, "disagree": 0}}, "r²SCAN against HSE06": {"on_each_pair's_order": {"agree": 3, "disagree": 0}, "mean_difference": 0.0687, "mean_absolute_difference_as_percent_of_the_mean_size": 5.8}, "TASK against HSE06": {"on_each_pair's_order": {"agree": 3, "disagree": 0}, "mean_difference": 0.023, "mean_absolute_difference_as_percent_of_the_mean_size": 2.3}, "LAK against HSE06": {"on_each_pair's_order": {"agree": 3, "disagree": 0}, "mean_difference": 0.0233, "mean_absolute_difference_as_percent_of_the_mean_size": 2.0}}}, {"quantity": "the scattering potential for electrons, in eV Å³", "methods_and_checks": ["Plane-wave PAW calculations in VASP 6.6.1 (our patched build) of ordered supercells with the undoped lattice, on r²SCAN's structures (with rVV10 in a layered host), with no spin–orbit coupling. Our own script unfolds their bands onto the host's. The array folds host states near the conduction edge onto each other, and the dopant's self-consistent potential mixes them. The scattering potential is the root-mean-square matrix element between those that first become nearly level, about 1.21 eV from the edge and 0.61 Å⁻¹ apart, times the cell's volume. Where a second band is nearly level at the same wavevector, the mean includes the element with it too, which may be zero by symmetry. In the Born approximation the rate of scattering between them goes as its square. It isn't a mobility, and says nothing of scattering between other states. It's left out where the dopant mixes them strongly with further levels. It hasn't been checked against measurements."], "agreement": {"margin": 10.0, "all methods": {"on_each_pair's_order": {"agree": 3, "disagree": 0}}, "r²SCAN against HSE06": {"on_each_pair's_order": {"agree": 3, "disagree": 0}, "mean_difference": -11.0, "mean_absolute_difference_as_percent_of_the_mean_size": 12.3}, "TASK against HSE06": {"on_each_pair's_order": {"agree": 3, "disagree": 0}, "mean_difference": 4.33, "mean_absolute_difference_as_percent_of_the_mean_size": 10.8}, "LAK against HSE06": {"on_each_pair's_order": {"agree": 3, "disagree": 0}, "mean_difference": -6.0, "mean_absolute_difference_as_percent_of_the_mean_size": 6.7}}}]}